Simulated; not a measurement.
{"formula": "Ti2TaSe6", "space_group": "C2/m", "property": "relaxed structure and formation energy", "method": {"name": "r²SCAN+rVV10", "program": "dft", "known_error": "On layered crystals in our tests, it missed measured formation enthalpies by 0.08 eV per atom and volumes by 1.9% on average. Its competing phases and elements may have used any of our builds. Put on one zero, their energies agreed within 0.13 meV per atom in nine of ten, but about one magnetic run in fifty ended in another state."}, "notes": ["A learned potential took the relaxation's first steps, and DFT finished it. No distortion of lower symmetry was looked for, except any that an order of spins or orbitals brings, so the crystal may be unstable against one.", "The values with spin–orbit coupling rest on a further run, with no atom moved. All the others leave it out.", "The hull is built from a list of measured and predicted phases of these elements, in the same method. Most of those were relaxed by a learned potential and then loosely by DFT, which in a few left the potential's cell as it was.", "In our tests the cohesive energies of 22 transition metals missed by 0.4 eV per atom on average, and a compound carries its elements' errors in proportion.", "The states at the Fermi level are averaged over about 0.1 eV.", "A label such as Se1 counts that element's sites, in the structure's order.", "The formation energy is relative to ω-Ti (lower in r²SCAN+rVV10 than its usual form), bcc Ta and trigonal Se."], "values": {"formation_energy_eV_per_atom": -1.173, "energy_above_hull_meV_per_atom": 9, "cohesive_energy_eV_per_atom": 4.99, "band_gap_eV": 0.0, "states_at_fermi_level_per_eV_per_atom": 0.37, "unenhanced_sommerfeld_coefficient_mJ_per_K2_per_mol_of_atoms": 0.87, "density_g_per_cm3": 6.11, "volume_Å3_per_atom": 22.68, "magnetic_order": "none", "formation_energy_with_spin_orbit_eV_per_atom": -1.173, "band_gap_with_spin_orbit_eV": 0.0, "states_at_fermi_level_with_spin_orbit_per_eV_per_atom": 0.38, "dimensions_of_bonding": 2, "is_polar": false, "nearest_neighbours_Å": {"Ti–Se": 2.53, "Ta–Se": 2.57}, "neighbours": {"Ti": "6 Se at 2.53 to 2.59 Å [TiSe₆ octahedron, angles 86 to 93°]", "Ta": "6 Se (2 at 2.57 and 4 at 2.59 Å) [TaSe₆ octahedron, angles 86 to 94°]", "Se1": "2 Ti at 2.57 Å and 1 Ta at 2.57 Å", "Se2": "3 Ti (1 at 2.53 and 2 at 2.55 Å)", "Se3": "2 Ta at 2.59 Å and 1 Ti at 2.59 Å"}, "shortest_distances_of_other_pairs_Å": {"Ti–Ti": 3.48, "Ta–Ta": 3.52, "Ti–Ta": 3.55}, "lowest_mixture_of_other_formulas": [{"formula": "TiSe2", "space_group": "P-3m1", "share_of_atoms": 0.667, "formation_energy_eV_per_atom": -1.304, "structure_is_from": "the Materials Project"}, {"formula": "TaSe2", "space_group": "P6_3/mmc", "share_of_atoms": 0.333, "formation_energy_eV_per_atom": -0.938, "structure_is_from": "the Materials Project"}], "energy_above_that_mixture_meV_per_atom": 9}, "structure": {"cell": {"a": 16.173, "b": 3.523, "c": 7.548, "beta": 108.35}, "sites": [["Ti", "4i", 0.3316, 0, 0.6645], ["Ta", "2a", 0, 0, 0], ["Se", "4i", 0.167, 0, 0.0874], ["Se", "4i", 0.1671, 0, 0.5781], ["Se", "4i", 0.4995, 0, 0.7489]], "relaxed_in": "r²SCAN+rVV10", "before_relaxation": {"source": "a calculated one from the Alexandria database", "space_group": "C2/m", "cell": {"a": 17.064, "b": 3.521, "c": 8.004, "beta": 112.87}, "sites": [["Ti", "4i", 0.3314, 0, 0.6641], ["Ta", "2a", 0, 0, 0], ["Se", "4i", 0.1639, 0, 0.0968], ["Se", "4i", 0.1707, 0, 0.5704], ["Se", "4i", 0.4958, 0, 0.7573]]}}, "notes_on_the_results": {"notes": ["Through its 6 Se, Ti shares edges with 4 Ti and 2 Ta. Through its 6 Se, Ta shares edges with 4 Ti and 2 Ta.", "The strongest bonds, judged by their lengths, form layers, and the shortest contact between those is Se–Se at 3.76 Å.", "Another structure of this formula, one built by analogy with a form of HfTi₂Se₆, in space group P-31m, lies 9 meV per atom below the crystal. That structure has a formation energy of −1.183 eV per atom and 22.2 Å³ per atom, and is listed with 9 atoms in its primitive cell. On its own mesh of k-points, that structure's gap is zero in r²SCAN+rVV10.", "No lower state came from starting with parallel or opposed spins."]}, "run_times": {"relaxation_and_ground_state": ["The learned potential PET-MAD, first guess at the structure, which DFT may not use (9 atoms): 14 s on 4 vCPUs (AMD EPYC).", "r²SCAN+rVV10 single point, 3 runs (9 atoms): from 10 s (160 k-points, light settings) to 18 s (192 k-points, light settings) on 4 vCPUs, summing to 43 s.", "r²SCAN+rVV10 single point, 8 runs (spin-polarised, light settings): from 10 s (9 atoms, 160 k-points) to 67 s (18 atoms, 96 k-points) on 16 vCPUs (Intel Xeon), summing to 2.9 min.", "r²SCAN+rVV10 relaxation, 2 runs (9 atoms): 20 s (192 k-points, 7 steps) and 43 s (450 k-points, 6 steps) on 16 vCPUs (Intel Xeon).", "r²SCAN+rVV10 single point with band energies (9 atoms, 240 k-points, bands at 344 k-points): 20 s on 16 vCPUs (Intel Xeon).", "r²SCAN+rVV10 single point with density of states (9 atoms, 96 k-points, 768-point k-mesh for the density of states): 12 s on 16 vCPUs (Intel Xeon).", "r²SCAN+rVV10+SOC single point with density of states (9 atoms, 96 k-points, 768-point k-mesh for the density of states): 46 s on 16 vCPUs (AMD EPYC).", "Together these used 88 vCPU-minutes."]}}